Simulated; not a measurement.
{"series": "A molecule parts over two of the surface's atoms (the proton's relay: none; the surface: bare α-Al₂O₃(0001); the atoms to which its halves are drawn: Al and O)", "what_changes": "the etchant", "about": "These values are gathered from the members' own records, and the series may have further members that aren't given here. A pair of members is compared in the methods that have both. The methods disagree on it if two put it in opposite orders, each by more than any stated margin, and it's otherwise too close to tell if one is within that margin. Signs are counted likewise. A percentage is null where the mean size is within the margin. Agreement between methods doesn't show that they're right.", "quantities": [{"quantity": "the largest rise on the whole way from the reactants to the products, any desorption included, in eV", "methods_and_checks": ["Plane-wave PAW DFT on slabs in the DFT code, with no zero-point terms. A learned potential proposed the structures, r²SCAN+rVV10 converged them, and any other method is a single point on those. This sort of step hasn't been checked against measurements. Where 17 saddles from the same search were set against experiments, mostly for small molecules on silicon and metals, r²SCAN+rVV10's energy from the gas was off by 0.38 eV on average (70% of their mean size), and too low in 16. RPBE has no dispersion term, so can put a state that dispersion binds, as it does a large adsorbed molecule, far too high. The methods' agreement is therefore also counted without it."], "members": [{"member": "HBr", "note": "No saddle was found.", "r²SCAN+rVV10": 0.0}, {"member": "HCl", "note": "No saddle was found.", "r²SCAN+rVV10": 0.0}, {"member": "HF", "note": "No saddle was found.", "r²SCAN+rVV10": 0.0}]}, {"quantity": "the reaction energy, in eV", "methods_and_checks": ["Plane-wave PAW DFT on slabs in the DFT code, with no zero-point terms. A learned potential proposed the structures, r²SCAN+rVV10 converged them, and any other method is a single point on those. This sort of step hasn't been checked against measurements. Where 17 saddles from the same search were set against experiments, mostly for small molecules on silicon and metals, r²SCAN+rVV10's energy from the gas was off by 0.38 eV on average (70% of their mean size), and too low in 16. RPBE has no dispersion term, so can put a state that dispersion binds, as it does a large adsorbed molecule, far too high. The methods' agreement is therefore also counted without it."], "members": [{"member": "HBr", "note": "Its path ends as Br (on 1 Al) + H (on 1 O), with the surface's O84–Al140 and O91–Al140 formed. It's to the lowest product found, which is at another bond or site than the path. The path's own is -2.14 eV in r²SCAN+rVV10.", "r²SCAN+rVV10": -2.25, "HSE06-D3(BJ)": -2.31, "rev-vdW-DF2": -2.06, "RPBE": -1.79, "ωB97M-V": -2.21}, {"member": "HCl", "note": "Its path ends as Cl (on 1 Al) + H (on 1 O).", "r²SCAN+rVV10": -2.25, "HSE06-D3(BJ)": -2.28, "rev-vdW-DF2": -2.06, "RPBE": -1.81, "ωB97M-V": -2.19}, {"member": "HF", "note": "Its path ends as F (on 1 Al) + H (on 1 O).", "r²SCAN+rVV10": -2.45, "HSE06-D3(BJ)": -2.35, "rev-vdW-DF2": -2.29, "RPBE": -2.06, "ωB97M-V": -2.37}], "agreement": {"margin": 0.03, "all methods but RPBE": {"on_each_member's_sign": {"agree": 3, "disagree": 0}, "on_each_pair's_order": {"agree": 2, "disagree": 0, "too_close_to_tell": 1}}, "all methods": {"on_each_member's_sign": {"agree": 3, "disagree": 0}, "on_each_pair's_order": {"agree": 2, "disagree": 0, "too_close_to_tell": 1}}, "HSE06-D3(BJ) against r²SCAN+rVV10": {"on_each_member's_sign": {"agree": 3, "disagree": 0}, "on_each_pair's_order": {"agree": 2, "disagree": 0, "too_close_to_tell": 1}, "mean_difference": 0.00333, "mean_absolute_difference_as_percent_of_the_mean_size": 2.7, "mean_absolute_difference_in_changes_between_members_as_percent_of_their_mean_size": 80.0}, "rev-vdW-DF2 against r²SCAN+rVV10": {"on_each_member's_sign": {"agree": 3, "disagree": 0}, "on_each_pair's_order": {"agree": 2, "disagree": 0, "too_close_to_tell": 1}, "mean_difference": 0.18, "mean_absolute_difference_as_percent_of_the_mean_size": 7.8, "mean_absolute_difference_in_changes_between_members_as_percent_of_their_mean_size": 15.0}, "ωB97M-V against r²SCAN+rVV10": {"on_each_member's_sign": {"agree": 3, "disagree": 0}, "on_each_pair's_order": {"agree": 2, "disagree": 0, "too_close_to_tell": 1}, "mean_difference": 0.06, "mean_absolute_difference_as_percent_of_the_mean_size": 2.6, "mean_absolute_difference_in_changes_between_members_as_percent_of_their_mean_size": 20.0}, "RPBE against r²SCAN+rVV10": {"on_each_member's_sign": {"agree": 3, "disagree": 0}, "on_each_pair's_order": {"agree": 2, "disagree": 0, "too_close_to_tell": 1}, "mean_difference": 0.43, "mean_absolute_difference_as_percent_of_the_mean_size": 18.6, "mean_absolute_difference_in_changes_between_members_as_percent_of_their_mean_size": 35.0}}}]}